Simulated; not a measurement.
{"formula": "Ta2Ru3Si2", "space_group": "R3m", "property": "band gap", "method": {"name": "HSE06, without phonons or spin–orbit coupling, but for the values that name the coupling", "program": "dft", "known_error": "In our tests on 13 compounds of Ru, Rh or Os without moments, to which it gave under 2.3 eV, HSE06's gap was always wider than the measured one, by 0.35 eV on average."}, "notes": ["The change that spin–orbit coupling makes to the gap is from HSE06 made self-consistent with it.", "Coordinates of k are in the reciprocal axes of the conventional cell."], "values": {"band_gap_eV": 0.87, "gap_type": "indirect", "valence_top_at": "Γ", "conduction_bottom_at": "zone-boundary point k = (0, 0.5, 1)", "least_direct_gap_eV": 1.69, "least_direct_gap_at": "zone-boundary point k = (0, 0.5, 1)", "band_gap_with_spin_orbit_eV": 0.86, "least_direct_gap_with_spin_orbit_eV": 1.57}, "structure": {"cell": {"a": 4.236, "c": 20.674}, "sites": [["Ta", "3a", 0, 0, 0], ["Ta", "3a", 0, 0, 0.4897], ["Ru", "3a", 0, 0, 0.1219], ["Ru", "3a", 0, 0, 0.619], ["Ru", "3a", 0, 0, 0.8715], ["Si", "3a", 0, 0, 0.2512], ["Si", "3a", 0, 0, 0.7413]], "relaxed_in": "r²SCAN", "starting_structure": "a calculated one from the Open Quantum Materials Database"}, "ground_state": {"method": "r²SCAN", "program": "dft", "energy_above_hull_meV_per_atom": 28, "band_gap_eV": 0.44, "band_gap_with_spin_orbit_eV": 0.44, "magnetic_order": "none"}, "run_times": {"this_property": ["HSE06 single point with band energies (7 atoms, 196 k-points, bands at 4 k-points): 36 s on 16 vCPUs (AMD EPYC).", "HSE06 single point (7 atoms, 32 k-points): 7 s on 16 vCPUs (AMD EPYC).", "HSE06+SOC single point (7 atoms, 32 k-points): 25 s on 16 vCPUs (AMD EPYC).", "Together these used 18 vCPU-minutes."]}}